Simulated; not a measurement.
{"formula": "K2RuBr4Cl2", "space_group": "C2/m", "property": "relaxed structure and formation energy", "method": {"name": "r²SCAN+rVV10", "program": "dft"}, "notes": ["The hull is built from a list of measured and predicted phases of these elements, in the same method. Most of those were relaxed by a learned potential and then loosely by DFT, which in a few left the potential's cell as it was.", "In our tests the cohesive energies of 22 transition metals missed by 0.4 eV per atom on average, and a compound carries its elements' errors in proportion.", "The formation energy is relative to bcc K, hcp Ru, solid Br₂ and Cl₂ molecules.", "Our list of phases has no other structure of this formula, so none was compared.", "Its gap is called direct or indirect in the zone of the magnetic cell, which is twice as large as the crystal's primitive cell and folds its bands.", "Without a U, the gap in r²SCAN+rVV10 of a compound with moments on an open d shell can be several times too narrow.", "The calculation leaves out spin–orbit coupling, which is strong on Ru, and can change or remove the moments, and with them the order and any gap.", "r²SCAN+rVV10 can choose the wrong magnetic order, or give one to a crystal that really has none."], "structure": {"cell": {"a": 11.782, "b": 7.32, "c": 7.449, "beta": 128.46}, "sites": [["K", "4i", 0.249, 0, 0.7232], ["Ru", "2a", 0, 0, 0], ["Br", "8j", 0.0272, 0.241, 0.79], ["Cl", "4i", 0.2466, 0, 0.2874]], "relaxed_in": "r²SCAN+rVV10", "before_relaxation": {"source": "a calculated one from the Alexandria database", "space_group": "C2/m", "cell": {"a": 12.485, "b": 7.368, "c": 7.474, "beta": 126.59}, "sites": [["K", "4i", 0.2488, 0, 0.7314], ["Ru", "2a", 0, 0, 0], ["Br", "8j", 0.0248, 0.2404, 0.7884], ["Cl", "4i", 0.2315, 0, 0.2758]]}}, "values": {"formation_energy_eV_per_atom": -1.269, "energy_above_hull_meV_per_atom": 0, "cohesive_energy_eV_per_atom": 3.17, "band_gap_eV": 0.41, "gap_is_direct": false, "least_direct_gap_eV": 0.47, "density_g_per_cm3": 3.76, "volume_Å3_per_atom": 27.95, "magnetic_order": "antiferromagnetic", "kind_of_order_is_decided_in_this_method": true, "net_moment_μB_per_formula_unit": 0.0, "dimensions_of_bonding": 3, "is_polar": false, "nearest_neighbours_Å": {"Ru–Cl": 2.3, "Ru–Br": 2.51, "K–Cl": 3.23}, "neighbours": {"K": "3 Cl (1 at 3.23 and 2 at 3.66 Å) and 8 Br (4 at 3.44, 2 at 3.54 and 2 at 3.58 Å) [1 more Cl at 4.22 Å]", "Ru": "2 Cl at 2.30 Å and 4 Br at 2.51 Å [RuCl₂Br₄ octahedron]", "Br": "1 Ru at 2.51 Å and 4 K (2 at 3.44, 1 at 3.54 and 1 at 3.58 Å)", "Cl": "1 Ru at 2.30 Å and 3 K (1 at 3.23 and 2 at 3.66 Å)"}, "lowest_mixture_of_other_formulas": [{"formula": "K2RuBr6", "space_group": "I4/mmm", "share_of_atoms": 0.667, "formation_energy_eV_per_atom": -1.124, "structure_is_by_analogy": true}, {"formula": "K2RuCl6", "space_group": "I4/mmm", "share_of_atoms": 0.333, "formation_energy_eV_per_atom": -1.542, "structure_is_from": "the Materials Project"}], "energy_above_that_mixture_meV_per_atom": -6}, "notes_on_the_results": {"notes": ["DFT reaches this structure both by itself and after a learned potential has taken the relaxation's first steps. No distortion of lower symmetry was looked for, except any that an order of spins or orbitals brings, so the crystal may be unstable against one."], "on_the_method": {"known_error": "On compounds with a large volume per atom in our tests, it missed measured formation enthalpies by 0.06 eV per atom and volumes by 1.7% on average. Its competing phases and elements may have used any of our builds. Put on one zero, their energies agreed within 0.13 meV per atom in nine of ten, but about one magnetic run in fifty ended in another state."}}, "run_times": {"relaxation_and_ground_state": ["The learned potential PET-MAD, first guess at the structure, which DFT may not use (9 atoms): 12 s on 4 vCPUs (AMD EPYC).", "r²SCAN+rVV10 single point, 6 runs (9 atoms): from 13 s (72 k-points, light settings) to 25 s (80 k-points, spin-polarised, light settings) on 4 vCPUs (Intel Xeon), summing to 2.0 min.", "r²SCAN+rVV10 single point, 18 runs (spin-polarised): from 5 s (9 atoms, 84 k-points, light settings) to 29 s (18 atoms, 60 k-points, light settings) on 16 vCPUs, summing to 3.5 min.", "r²SCAN+rVV10 relaxation, 4 runs (9 atoms, spin-polarised): from 8 s (36 k-points, 5 steps) to 36 s (72 k-points, 5 steps) on 16 vCPUs, summing to 69 s.", "r²SCAN+rVV10 single point with band energies, 3 runs (18 atoms, 72 k-points, spin-polarised): from 34 s (bands at 68 k-points) to 53 s (bands at 96 k-points) on 16 vCPUs (Intel Xeon), summing to 2.1 min.", "Together these used 2.0 vCPU-hours."]}}